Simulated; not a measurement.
{"formula": "Li4Tl3Sn", "space_group": "I4/mmm", "property": "plasma frequency and Fermi velocity", "method": {"name": "r²SCAN", "program": "The DFT code and BoltzTraP2 26.3.1", "known_error": "In our tests on 28 metals, its plasma frequencies missed the measured ones by 13% in the median and were mostly too high, most of all in the magnets Fe and FeSn, at 1.7 and 2.6 times the measured."}, "notes": ["BoltzTraP2 interpolated the bands from 840 irreducible k-points. The sums over the Fermi surface are at 300 K, without spin–orbit coupling. The plasma frequency is Drude's, unscreened. All electrons are taken to have one mean free path λ, which isn't calculated. Correlations that make electrons heavier are left out."], "values": {"plasma_frequency_eV": 6.85, "rms_fermi_velocity_1e5_m_per_s": 12.0, "resistivity_times_mean_free_path_1e-16_ohm_m2": 13.1, "lowest_plasma_frequency_eV": 5.99, "highest_plasma_frequency_eV": 8.3, "resistivity_times_mean_free_path_along_best_axis_1e-16_ohm_m2": 9.28, "resistivity_times_mean_free_path_along_worst_axis_1e-16_ohm_m2": 16.5}, "structure": {"cell": {"a": 4.994, "c": 13.261}, "sites": [["Li", "8g", 0, 0.5, 0.1236], ["Tl", "2a", 0, 0, 0], ["Tl", "4e", 0, 0, 0.2535], ["Sn", "2b", 0, 0, 0.5]], "relaxed_in": "r²SCAN", "starting_structure": "a calculated one from the Alexandria database"}, "ground_state": {"method": "r²SCAN", "program": "dft", "energy_above_hull_meV_per_atom": 15, "magnetic_order": "none"}, "notes_on_the_results": {"notes": ["The plasma frequency is 5.99 eV in the ab plane and 8.30 along c, with a root mean square of 6.85. On their own k-mesh, these sums have 0.26 states per eV and atom at the Fermi level.", "The resistivity times λ is 16.5 × 10⁻¹⁶ Ω m² in the ab plane and 9.28 along c, with a harmonic mean of 13.1.", "The remaining notes are on the crystal's structure and ground state.", "Spin–orbit coupling takes the ground state's density of states at the Fermi level from 0.26 to 0.20 per eV per atom."]}, "run_times": {"this_property": ["r²SCAN single point with band energies (8 atoms, 256 k-points, bands at 60 k-points): 8 s on 4 vCPUs (Intel Xeon).", "r²SCAN single point with band energies, 6 runs (8 atoms, 256 k-points): from 5 s to 31 s (both of those: bands at 320 k-points) on 16 vCPUs, summing to 1.7 min.", "BoltzTraP2, band interpolation and Boltzmann transport, 4 runs (8 atoms, 5 bands): from 11 s (338 irreducible k-points) to 15 s (153 irreducible k-points) on 4 vCPUs (AMD EPYC), summing to 52 s.", "Together these used 31 vCPU-minutes."]}}